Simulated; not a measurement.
{"material": "BiTeBr (Br–Bi–Te from the bottom) on BiTeBr (Te–Bi–Br from the bottom), parallel", "series": ["One layer on BiTeBr (Te–Bi–Br from the bottom), parallel, on a common lattice: the upper layer changes", "BiTeBr (Br–Bi–Te from the bottom) on one layer, parallel, on a common lattice: the lower layer changes", "Bilayers of one compound, octahedral (T), with a centre of inversion: the compound changes"], "method": "Plane-wave PAW DFT in VASP, with static nuclei and a dipole correction, for a free-standing stack. It's relaxed in r²SCAN+rVV10 at 380 eV and 9×9 k-points, and again in each of rev-vdW-DF2, optB86b-vdW and LDA, on that method's own lattice. The lattice is the lone layer's. HSE06-D3(BJ) gives single points on the r²SCAN+rVV10 structures, at 350 eV and 6×6 k-points. Levels are generalised Kohn–Sham ones, on the mesh and the lines of symmetry, or for HSE06 on its mesh and at the main method's edges and valleys. Spin–orbit coupling is left out unless it's named, and starts with spin were tried in r²SCAN+rVV10. Each layer's type of structure is assumed, and it may never have been made in that form. The whole upper layer is shifted along the cell's long diagonal, and at each shift only its mean place in the plane is held. Each stacking keeps its symmetry, which in the hollows is threefold. Barriers and stresses are read from a Fourier series through those energies and slopes. Real bilayers switch by moving their walls, so the barrier gives no coercive field. The FFT grids are set by hand, so that compared runs share them, and VASP warns wherever one is under its accurate size.", "definitions": "In the eclipsed stacking the facing anions lie over each other, and the hollow ones are a third and two thirds of the cell's long diagonal from it. A stacking's letters are its planes' sites from the bottom, with capitals for the anions and a space between layers. Two layers are parallel if the sites run the same way from the first plane of each to its second. The binding energy is against the layers alone on the same lattice, per area of one interface, and a spacing is between the facing planes of atoms.", "known_errors": ["Against measurements, r²SCAN+rVV10's mean absolute error, as a share of their mean, is 16% for the steps of BN's and four dichalcogenides' parallel stacks of 2 to 6 layers (chiefly Wang et al., arXiv:2108.07659, and Cao et al., arXiv:2407.20303; 14 values, mostly too low; 18% in changes between like cases, with 13 of 16 the right way; mark met); 2.8% for a BN bilayer's steps up to 1.7 GPa (arXiv:2609.30491; 5 values, mostly too high; 13% in changes between like cases, with 10 of 10 the right way; mark met); 6% for the splittings at K between the layers of WSe₂ (2 values; 36% in changes between like cases, with 1 of 1 the right way; mark met); 7% for bilayers' shear modes (10 values, mostly too low; 29% in changes between like cases, with 4 of 4 the right way; mark met); 6% for their breathing modes (7 values, mostly too low; 48% in changes between like cases, with 5 of 5 the right way; mark met); 51% for a shear wall's width in WS₂ (Weston et al., arXiv:1911.12664, who don't define it; 1 value, too high; mark missed); 0.3% for hexagonal layers' lattice constants, against their bulk crystals' (11 values, mostly too high; 2.2% in changes between like cases, with 53 of 53 the right way; mark met); 1.6% for the distances between layers' middles, against their bulk crystals' (13 values, mostly too high; 3.4% in changes between like cases, with 67 of 67 the right way; mark met). The marks are our own, and were set beforehand.", "Barriers and binding energies weren't checked against measurements. In an early sample of these bilayers, the bridge's energy differs from the RPA's by 6% (40 cases, and 30% at worst) in r²SCAN+rVV10, and by 77% (40 cases, mostly above, and 124% at worst) in HSE06-D3(BJ). Neither the RPA nor HSE06-D3(BJ) has its own spacings, on which that energy depends steeply.", "The LDA has no long-range dispersion. Its binding energies in an early sample of bilayers differ from r²SCAN+rVV10's by 34% (144 cases, mostly below, and 50% at worst).", "In an early sample, Quantum ESPRESSO differs from VASP by 7% (47 cases, mostly below, and at worst −9.9 against +1.9 mV) in the step, and 11% (56 cases, mostly below, and 18% at worst) in the bridge's energy. Each such percentage is the sum of the differences' sizes over the sum of the values'. A later case can differ by more than the sample's worst.", "A Janus layer's own step differs between the codes through Quantum ESPRESSO's potentials, which were made for PBE. In one MoSSe layer its step is 11% under VASP's with PseudoDojo's and 5% over with SG15's, while harder potentials move VASP's by under 2%.", "Band edges and gaps weren't checked against measurements. These methods' gaps, HSE06's included, are usually under a free layer's quasiparticle gap.", "That coupling would move an edge on those atoms by tenths of an eV, and usually narrow the gap."], "layers_from_the_bottom": [{"layer": "BiTeBr (Te–Bi–Br from the bottom)", "structure": "octahedral (T)", "r²SCAN+rVV10": {"own_lattice_constant_A": 4.276, "strain_percent": 0.0, "size_of_its_own_step_V": 0.798}}, {"layer": "BiTeBr (Br–Bi–Te from the bottom)", "structure": "octahedral (T)", "r²SCAN+rVV10": {"own_lattice_constant_A": 4.276, "strain_percent": 0.0, "size_of_its_own_step_V": 0.798}}], "symmetry": "The pair has a centre of inversion at every shift, so no stacking has a dipole, and it isn't a sliding ferroelectric.", "lattice_constant_A": {"r²SCAN+rVV10": 4.276, "rev-vdW-DF2": 4.279, "optB86b-vdW": 4.265, "LDA": 4.211}, "binding_energy_in_the_lower_hollow_meV_per_A2": {"r²SCAN+rVV10": 11.84, "LDA": 8.48}, "stackings": {"first hollow": {"sites": "AbC AbC", "spacing_A": {"r²SCAN+rVV10": 2.983, "rev-vdW-DF2": 2.928, "optB86b-vdW": 2.933, "LDA": 2.756}, "upward_force_left_on_the_upper_layer_eV_per_A_per_cell": {"HSE06-D3(BJ)": -0.069}, "shear_mode_of_rigid_layers_per_cm": {"r²SCAN+rVV10": 11.9, "rev-vdW-DF2": 12.3, "optB86b-vdW": 12.3, "LDA": 13.5}, "breathing_mode_of_rigid_layers_per_cm": {"r²SCAN+rVV10": 21.4, "rev-vdW-DF2": 21.3, "optB86b-vdW": 21.5, "LDA": 23.6}, "gap_eV": {"r²SCAN+rVV10": 1.855, "rev-vdW-DF2": 1.526, "optB86b-vdW": 1.565, "LDA": 1.462, "HSE06": 2.148}, "valence_and_conduction_edges_against_the_vacuum_above_eV": {"r²SCAN+rVV10": [-5.948, -4.093], "rev-vdW-DF2": [-5.854, -4.327], "optB86b-vdW": [-5.801, -4.236], "LDA": [-5.83, -4.369], "HSE06": [-6.13, -3.982]}, "their_places": {"r²SCAN+rVV10": ["0.20 of the way from Γ to K, with 50% and 50% on the layers from the bottom", "Γ, with 50% and 50% on the layers from the bottom"], "HSE06": ["0.20 of the way from Γ to K, with 50% and 50% on the layers from the bottom", "Γ, with 50% and 50% on the layers from the bottom"]}}, "second hollow": {"sites": "AbC BcA", "energy_over_the_first_hollow_meV_per_cell": {"r²SCAN+rVV10": -1.38, "LDA": 2.85, "HSE06-D3(BJ)": 3.47}, "spacing_A": {"r²SCAN+rVV10": 2.986, "rev-vdW-DF2": 2.968, "optB86b-vdW": 2.97, "LDA": 2.789}, "upward_force_left_on_the_upper_layer_eV_per_A_per_cell": {"HSE06-D3(BJ)": -0.055}, "shear_mode_of_rigid_layers_per_cm": {"r²SCAN+rVV10": 12.0, "rev-vdW-DF2": 11.4, "optB86b-vdW": 11.5, "LDA": 12.6}, "breathing_mode_of_rigid_layers_per_cm": {"r²SCAN+rVV10": 21.8, "rev-vdW-DF2": 21.3, "optB86b-vdW": 21.5, "LDA": 23.6}, "gap_eV": {"r²SCAN+rVV10": 1.84, "rev-vdW-DF2": 1.514, "optB86b-vdW": 1.553, "LDA": 1.441, "HSE06": 2.13}, "valence_and_conduction_edges_against_the_vacuum_above_eV": {"r²SCAN+rVV10": [-5.926, -4.086], "rev-vdW-DF2": [-5.833, -4.318], "optB86b-vdW": [-5.781, -4.228], "LDA": [-5.797, -4.356], "HSE06": [-6.107, -3.977]}, "their_places": {"r²SCAN+rVV10": ["0.20 of the way from Γ to K, with 50% and 50% on the layers from the bottom", "Γ, with 50% and 50% on the layers from the bottom"], "HSE06": ["0.20 of the way from Γ to K, with 50% and 50% on the layers from the bottom", "Γ, with 50% and 50% on the layers from the bottom"]}}, "bridge": {"sites": "midway between the hollows", "energy_over_the_first_hollow_meV_per_cell": {"r²SCAN+rVV10": 17.92, "LDA": 20.45, "HSE06-D3(BJ)": 28.0}, "spacing_A": {"r²SCAN+rVV10": 3.145, "LDA": 2.947}, "upward_force_left_on_the_upper_layer_eV_per_A_per_cell": {"HSE06-D3(BJ)": -0.06}}, "eclipsed": {"sites": "AbC CaB", "energy_over_the_first_hollow_meV_per_cell": {"r²SCAN+rVV10": 75.49, "LDA": 66.84, "HSE06-D3(BJ)": 112.74}, "spacing_A": {"r²SCAN+rVV10": 3.772, "rev-vdW-DF2": 3.721, "optB86b-vdW": 3.708, "LDA": 3.581}, "upward_force_left_on_the_upper_layer_eV_per_A_per_cell": {"HSE06-D3(BJ)": -0.048}}}, "sliding_between_the_hollows": {"methods_agree_on_the_lower_hollow": "no", "barrier_from_the_lower_hollow_meV_per_cell": {"r²SCAN+rVV10": 19.31, "LDA": 20.46}, "barrier_from_the_lower_hollow_meV_per_A2": {"r²SCAN+rVV10": 1.219, "LDA": 1.332}, "barrier_from_the_higher_hollow_meV_per_cell": {"r²SCAN+rVV10": 17.93, "LDA": 17.61}, "largest_shear_stress_out_of_the_lower_hollow_MPa": {"r²SCAN+rVV10": 251.0, "LDA": 283.0}}, "r²SCAN+rVV10_along_the_long_diagonal": {"shift_from_the_eclipsed_stacking_A": [0.0, 1.234, 2.469, 3.086, 3.703, 4.321, 4.938, 6.172], "energy_meV_per_cell": [75.49, 51.52, 0.0, 10.74, 17.92, 9.9, -1.38, 51.28], "spacing_A": [3.772, 3.468, 2.983, 3.071, 3.145, 3.078, 2.986, 3.47]}, "r²SCAN+rVV10_structure_in_the_second_hollow": {"cell_A": [[3.7034, -2.1382, 0.0], [3.7034, 2.1382, 0.0], [0.0, 0.0, 25.0]], "fractional_positions": {"Te": "0.0000 0.0000 0.2972; 0.0000 0.0000 0.7028", "Bi": "0.3333 0.3333 0.3674; 0.6667 0.6667 0.6326", "Br": "0.6667 0.6667 0.4403; 0.3333 0.3333 0.5597"}}, "run_times": ["r²SCAN+rVV10 relaxation in VASP, 6 runs (3 to 6 atoms): 66 to 389 s each on 8 vCPUs (AMD EPYC, Intel Xeon).", "r²SCAN+rVV10 relaxation in VASP, 6 runs (6 atoms): 272 to 505 s each on 16 vCPUs (AMD EPYC, Intel Xeon).", "r²SCAN+rVV10 single point and bands in VASP, 2 runs (6 atoms): 152 to 159 s each on 16 vCPUs (Intel Xeon).", "r²SCAN+rVV10 single points in VASP, 2 runs (6 atoms): 421 to 428 s each on 8 vCPUs (AMD EPYC).", "rev-vdW-DF2 relaxation in VASP, 10 runs (3 to 6 atoms): 43 to 456 s each on 8 vCPUs (AMD EPYC, Intel Xeon).", "rev-vdW-DF2 single point and bands in VASP, 2 runs (6 atoms): 124 to 133 s each on 8 vCPUs (AMD EPYC).", "rev-vdW-DF2 single point and bands with spin–orbit coupling in VASP, 2 runs (6 atoms): 342 to 397 s each on 16 vCPUs (AMD EPYC).", "rev-vdW-DF2 single points in VASP, 2 runs (6 atoms): 225 to 272 s each on 8 vCPUs (AMD EPYC).", "optB86b-vdW relaxation in VASP, 10 runs (3 to 6 atoms): 50 to 428 s each on 8 vCPUs (AMD EPYC).", "optB86b-vdW single point and bands in VASP, 2 runs (6 atoms): 132 to 133 s each on 8 vCPUs (AMD EPYC).", "optB86b-vdW single points in VASP, 2 runs (6 atoms): 199 to 258 s each on 8 vCPUs (AMD EPYC).", "LDA relaxation in VASP, 10 runs (3 to 6 atoms): 17 to 812 s each on 8 vCPUs (AMD EPYC).", "LDA single point and bands in VASP, 2 runs (6 atoms): 104 to 108 s each on 8 vCPUs (AMD EPYC).", "LDA single points in VASP, 2 runs (6 atoms): 160 to 188 s each on 8 vCPUs (AMD EPYC, Intel Xeon).", "HSE06-D3(BJ) single point in VASP, 4 runs (6 atoms): 258 to 434 s each on 32 vCPUs (AMD EPYC, Intel Xeon).", "r²SCAN+rVV10 single points with spin in VASP, 2 runs (6 atoms): 480 to 550 s each on 8 vCPUs (AMD EPYC).", "r²SCAN+rVV10 single points of the layers, together and alone, in VASP, 2 runs (6 atoms): 305 to 347 s each on 8 vCPUs (AMD EPYC)."]}